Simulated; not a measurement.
{"formula": "TlLa(SO4)2", "space_group": "R-3m", "property": "electric field gradients and quadrupole couplings", "method": {"name": "r²SCAN", "program": "dft", "known_error": "In our tests on 74 crystals, 83 quadrupole couplings of various elements lay typically 10% from the measured ones, and within 25% four times in five, though small ones can be far off."}, "notes": ["The gradients are for atoms at rest. Vzz is the tensor's principal value of largest size. A coupling is the size of eQVzz/h, for the isotope's tabulated quadrupole moment Q (Stone, IAEA, INDC(NDS)-0833, 2021). A site's number counts its element's sites in the structure's order.", "Spin–orbit coupling is left out, which can move the gradients at and beside Tl. In our tests it moved some heavy elements' by next to nothing, and Bi's in Bi₂Se₃ by over half.", "We haven't compared a gradient at Tl with measurement, so the known error doesn't cover it.", "The remaining notes are on the crystal's structure and ground state.", "The gap in r²SCAN is typically 20 to 30% too narrow, by our tests."], "caution": "The crystal's structure or ground state is in some doubt; see the notes after the results.", "values": {"sites": {"Tl": {"Vzz_1e21_V_per_m2": 2.62, "asymmetry": 0.0}, "La": {"Vzz_1e21_V_per_m2": -24.4, "asymmetry": 0.0, "Vzz_axis": "along c", "isotope": "139La", "quadrupole_coupling_size_MHz": 121, "highest_NQR_line_MHz": 26.0}, "S": {"Vzz_1e21_V_per_m2": 0.76, "asymmetry": 0.0, "isotope": "33S", "quadrupole_coupling_size_MHz": 1.27, "highest_NQR_line_MHz": 0.635}, "O1": {"Vzz_1e21_V_per_m2": 12.4, "asymmetry": 0.0, "isotope": "17O", "quadrupole_coupling_size_MHz": 7.66, "highest_NQR_line_MHz": 2.3}, "O2": {"Vzz_1e21_V_per_m2": 12.5, "asymmetry": 0.12, "isotope": "17O", "quadrupole_coupling_size_MHz": 7.76, "highest_NQR_line_MHz": 2.32}}}, "structure": {"cell": {"a": 5.288, "c": 21.415}, "sites": [["Tl", "3a", 0, 0, 0], ["La", "3b", 0, 0, 0.5], ["S", "6c", 0, 0, 0.2324], ["O", "6c", 0, 0, 0.1627], ["O", "18h", 0.1527, 0.8473, 0.2549]], "relaxed_in": "r²SCAN", "starting_structure": "a calculated one, made by putting other elements into a structure from the Materials Project or the Crystallography Open Database and relaxing it with the learned potential PET-OMat"}, "ground_state": {"method": "r²SCAN", "program": "dft", "energy_above_hull_meV_per_atom": 6, "magnetic_order": "none"}, "notes_on_the_results": {"notes": ["The remaining notes are on the crystal's structure and ground state.", "The crystal lies 6 meV per atom above another structure of this formula, one built by analogy with a form of TlBiS₂O₈, in space group C2/c."]}, "run_times": {"this_property": ["r²SCAN single point with electric field gradients (12 atoms, 245 k-points): 12 s on 4 vCPUs (Intel Xeon)."]}}